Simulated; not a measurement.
{"formula": "C14H14ClNO2S", "space_group": "P-1", "property": "spin–orbit splittings at the band edges", "method": {"name": "r²SCAN with spin–orbit coupling", "program": "dft", "known_error": "In our tests on 11 semiconductors with no atom heavier than tellurium, r²SCAN's split-off energies were typically 5% under the measured ones (in Carrier and Wei, arXiv:cond-mat/0403409), while its gaps are usually too narrow, and its spin splittings have had only one test against measurement (Sakano et al., arXiv:1205.3005)."}, "notes": ["The bands, and so the gap, were made self-consistent with spin–orbit coupling, with no atom moved.", "The crystal has an inversion, which with time reversal keeps every level twofold, so no band's spins are split.", "Coordinates of k are in the reciprocal axes of the conventional cell.", "The remaining notes are on the crystal's structure and ground state.", "In a crystal of molecules, the gap in r²SCAN+rVV10 was typically 35 to 45% narrower than by G₀W₀ in our tests."], "structure": {"cell": {"a": 7.976, "b": 8.023, "c": 10.614, "alpha": 94.77, "beta": 95.67, "gamma": 107.34}, "sites": [["C", "2i", 0.0555, 0.2874, 0.0469], ["C", "2i", 0.0701, 0.4552, 0.2453], ["C", "2i", 0.1114, 0.5688, 0.7784], ["C", "2i", 0.1249, 0.7377, 0.9774], ["C", "2i", 0.1561, 0.3851, 0.1576], ["C", "2i", 0.2132, 0.6657, 0.8915], ["C", "2i", 0.2266, 0.9822, 0.6531], ["C", "2i", 0.2583, 0.0885, 0.3481], ["C", "2i", 0.2738, 0.9251, 0.3074], ["C", "2i", 0.4054, 0.9576, 0.651], ["C", "2i", 0.4072, 0.6954, 0.9275], ["C", "2i", 0.4245, 0.7944, 0.6097], ["C", "2i", 0.4093, 0.2283, 0.3914], ["C", "2i", 0.4402, 0.9026, 0.309], ["H", "2i", 0.1455, 0.5279, 0.3338], ["H", "2i", 0.1418, 0.9329, 0.5621], ["H", "2i", 0.1292, 0.1063, 0.3492], ["H", "2i", 0.1574, 0.9126, 0.7265], ["H", "2i", 0.164, 0.6764, 0.5241], ["H", "2i", 0.1553, 0.8151, 0.2767], ["H", "2i", 0.1991, 0.8153, 0.0647], ["H", "2i", 0.2397, 0.1211, 0.6727], ["H", "2i", 0.2969, 0.4044, 0.1764], ["H", "2i", 0.4004, 0.3556, 0.4268], ["H", "2i", 0.4335, 0.5704, 0.9352], ["H", "2i", 0.4521, 0.777, 0.0191], ["H", "2i", 0.4528, 0.7744, 0.2795], ["H", "2i", 0.4868, 0.76, 0.8572], ["O", "2i", 0.0675, 0.3522, 0.5723], ["O", "2i", 0.3621, 0.446, 0.7045], ["N", "2i", 0.2721, 0.6472, 0.5643], ["S", "2i", 0.2075, 0.4865, 0.6533], ["Cl", "2i", 0.1548, 0.1934, 0.9352]], "relaxed_in": "r²SCAN+rVV10", "starting_structure": "a measured one from the Crystallography Open Database"}, "values": {"r²SCAN_gap_without_the_coupling_eV": 3.5, "r²SCAN_gap_with_the_coupling_eV": 3.5, "valence_top_at": "zone-boundary point k = (0.5, 0, 0)", "conduction_bottom_at": "zone-boundary point k = (−0.5, 0.5, 0.5)", "valence_spin_splitting_meV": 0, "valence_spin_splitting_coefficient_α_eV_Å": 0, "conduction_spin_splitting_meV": 0, "conduction_spin_splitting_coefficient_α_eV_Å": 0}, "ground_state": {"method": "r²SCAN+rVV10", "program": "dft", "energy_above_hull_meV_per_atom": 224, "magnetic_order": "none"}, "notes_on_the_results": {"notes": ["Without the coupling, neither edge is a threefold level that lies clear of the other bands, so no split-off energy is given.", "The remaining notes are on the crystal's structure and ground state.", "Its volume ends 7% smaller than in the measured structure from which it began. The calculation leaves out thermal and zero-point expansion."]}, "run_times": {"this_property": ["r²SCAN single point, 2 runs (66 atoms): 12 s (18 k-points) and 65 s (64 k-points) on 16 vCPUs (Intel Xeon).", "r²SCAN single point with band energies, 3 runs (66 atoms, 18 k-points): from 15 s (bands at 45 k-points) to 33 s (bands at 87 k-points) on 16 vCPUs (AMD EPYC), summing to 64 s.", "r²SCAN+SOC single point with band energies (66 atoms, 18 k-points, with a search for the band edges over many further k-points): 27 s on 16 vCPUs (AMD EPYC).", "Together these used 45 vCPU-minutes."]}}